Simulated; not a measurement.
{"formula": "CaNi(SeO4)2", "space_group": "R-3", "property": "refractive index and optical absorption", "method": {"name": "r²SCAN+U by independent particles, moved to HSE06's gap, without excitons, local fields, phonons or spin–orbit coupling", "program": "dft", "known_error": "We have no test on magnets, and in our tests on 54 other crystals with direct gaps over 1.2 eV, it missed the refractive index measured below the gap by 3% on average."}, "notes": ["In a magnet one shift for all transitions is crude, and those within an ion's own shell, which colour many such crystals, are missing.", "The onsets share the error of HSE06's gap. In our tests on 44 magnetic insulators of 3d metals, HSE06 missed the measured gap, mostly an edge of absorption, by 0.7 eV on average, and was usually too wide.", "The remaining notes are on the crystal's structure and ground state.", "In our tests on oxides of divalent Mn or Ni, the gap in r²SCAN with a U was mostly too narrow, by up to 1.8 eV.", "r²SCAN+U can choose the wrong magnetic order, or give one to a crystal that really has none."], "caution": "The crystal's structure or ground state is in some doubt; see the notes after the results.", "structure": {"cell": {"a": 4.87, "c": 21.099}, "sites": [["Ca", "3a", 0, 0, 0], ["Ni", "3b", 0, 0, 0.5], ["Se", "6c", 0, 0, 0.2465], ["O", "6c", 0, 0, 0.3246], ["O", "18f", 0.0046, 0.3282, 0.7748]], "relaxed_in": "r²SCAN+U (U = 2.4 eV on Ni)", "starting_structure": "a calculated one from the Alexandria database"}, "values": {"refractive_index_at_long_wavelengths": 1.84, "electronic_permittivity": 3.4, "refractive_index_at_589_nm": 1.87, "refractive_index_at_589_nm_by_polarisation": {"across c": 1.89, "along c": 1.83}, "birefringence_at_long_wavelengths": 0.054, "birefringence_at_589_nm": 0.058, "abbe_number": 45, "onset_of_direct_absorption_at_1_per_μm_eV": 5.63, "onset_above_band_gap_eV": 0.63, "onset_of_direct_absorption_at_10_per_μm_eV": 5.98, "direct_absorption_at_589_nm_per_μm": 0, "efficiency_of_an_ideal_solar_cell_0.5_μm_thick_by_direct_absorption_percent": 0.0}, "ground_state": {"method": "r²SCAN+U", "program": "dft", "energy_above_hull_meV_per_atom": 91, "magnetic_order": "ferromagnetic", "kind_of_order_is_decided_in_this_method": false}, "notes_on_the_results": {"notes": ["Every transition is moved up by 1.17 eV, which makes the least direct gap 5.28 eV, as in HSE06. The band gap in HSE06 is 5.00 eV, and without phonons nothing is absorbed between the two.", "The transition across r²SCAN+U's least direct gap, at Γ, is forbidden or nearly so: its Kane energy 2|p|²/m is under 0.01 eV. The first transition at that point whose mean Kane energy is 1 eV or more lies 0.30 eV higher.", "Direct absorption that is under 1 per μm, but can still matter in a thick piece, begins at the least direct gap of 5.28 eV.", "Some polarisation reaches 1 per μm at 5.61 eV, and at 5.78 eV all of them do, a spread of 0.17 eV. By axis, it is first reached at 5.61 eV across c and 5.78 eV along c.", "Up to 12 eV, the mean ε₂, smoothed, has peaks of 3.9 at 8.7 eV and 3.8 at 10.3 eV.", "The remaining notes are on the crystal's structure and ground state.", "The magnetic order is undecided, since the lowest states are too close to rank with confidence.", "The gap depends on the order: in r²SCAN+U and on the same k-points, another state, with opposed spins and no net moment, has a gap that is 0.06 eV wider."]}, "run_times": {"this_property": ["HSE06 single point (12 atoms, 32 k-points, spin-polarised): 15 s on 16 vCPUs (AMD EPYC).", "r²SCAN+U single point with independent-particle optics, 2 runs (12 atoms, 256 k-points, spin-polarised): 24 s (1 k-point for the optics, 31 empty bands) and 3.7 min (44 empty bands) on 16 vCPUs (AMD EPYC).", "Together these used 69 vCPU-minutes."]}}